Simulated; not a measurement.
{"material": "amorphous Zr₀.₆Pr₀.₄O₁.₈ on monolayer WSe₂", "family": "amorphous insulators on monolayer channels", "design": {"channel": "WSe2", "host": "Zr", "guest": "Pr", "share": 0.4, "nitrogen": 0}, "what": "one periodic stack of amorphous Zr₀.₆Pr₀.₄O₁.₈ and monolayer WSe₂, with two interfaces", "formula": "Pr16W12Zr24H8O76Se24", "method": "A stack is periodic, with one perfect trigonal prismatic sheet of 12 formula units between the two faces of a film of the insulator. The film was melted and quenched alone by the learned potential PET-MAD, with every mass set to 25 u, and four hydrogens on each face, which extra anions balance (two H₂O in an oxide). Restraints kept it within 21 Å, the anions apart, and each hydrogen on an anion near its face. That potential, with D3's dispersion, laid the sheet on the film and set the stack's height. Then r²SCAN+rVV10 relaxed its atoms for up to about eight steps at Γ, and r²SCAN at one other k-point lined up the sheet and the film's middle by the potentials at their atoms. The insulator's edges are medians over 6 cells of the glass alone, which PET-MAD quenched and r²SCAN relaxed. They are from PBE0 with 1/ε∞ of exact exchange, in one snapshot of PET-MAD's zero-point and 300 K vibrations. The sheet is cut from the 2H crystal, as r²SCAN+rVV10 relaxes that. Its edges are the free sheet's in HSE06, each moved as spin–orbit coupling moves r²SCAN's. The code is our DFT code, but for the crystal, the spin–orbit shifts and the glass's ε∞, which are VASP's.", "check_against_measurements": {"summary": "This method failed its check, against 20 barriers for holes by photoemission on MoS₂ and WS₂ of one or more layers. A change of insulator was 1.31 eV off (root mean square), where 0.5 was allowed and predicting no change gives 1.28. The values were 1.0 eV off, and the worst, one each of TiO₂ and ZnO, 2.5 eV. Three changes of channel on silica were 0.95 eV off, against 0.57. Six conduction edges by internal photoemission were from 0.4 eV too low to 1.4 eV too high. These figures are from before hydrogen was tethered to the anions in the melt. The channel's gap, which the barrier for electrons subtracts, is unchecked, as are the density, the permittivity and the bonds.", "properties": {}}, "known_limit": "Where our DFT code holds a lanthanide's 4f shell in the core, it uses pslibrary's PAW files with an added f projector. That projector was set by agreement with VASP, so a repeat in VASP isn't wholly independent.", "caveats": ["The barriers rest on the dipoles of the film's faces, which the potential and the assumed amount of hydrogen set, and the standard errors leave that out. The potential feels no long-range field, and nothing keeps a film unpolarised. So a stack's barriers are for the film's middle, between faces whose own can differ by 2 eV. An insulator that is grown on a sheet may meet it quite differently, and its screening of the sheet's gap isn't included.", "A stack has a gap if r²SCAN gives it over 0.3 eV at its one k-point. The others are averaged in, and the mean is unsound if they are the majority.", "The learned potential treated Pr as La. DFT has Pr with its 4f shell in the core, so the edges leave out any 4f levels.", "By our own rule, a cell is partly crystallised if its cations' strongest Bragg peak is over half a perfect crystal's. Glassy ones have 0.15 to 0.4 of it, and some lie between.", "The hybrid's gaps of these glasses can miss those of real films by about 2 eV either way. Silica's is 9.9 eV against a measured 8.9 (Afanas'ev and Stesmans, 2000).", "The quick quench leaves defects in some films, such as molecules of water, or silicon with under four anions."], "this_stack": {"electron_barrier_ev": 1.931, "hole_barrier_ev": 1.924, "r2scan_gap_at_one_k_point_ev": 2.156}, "mean_of_all_stacks": {"electron_barrier_ev": 2.228, "hole_barrier_ev": 1.626, "percent_with_a_gap": 100.0}, "partly_crystallised": false, "strongest_bragg_peak_of_the_cations": 0.252, "closest_pair_across_without_hydrogen": {"atoms": "Se–O", "angstrom": 2.93}, "hydrogens_on_no_anion": 0, "oxygens_with_two_or_more_hydrogens": 2, "quench_ps": 14.4, "structure_from_learned_potential": {"lattice_angstrom": [[11.424, 0.0, 0.0], [-5.712, 9.894, 0.0], [0.0, 0.0, 24.806]], "sites_fractional": [["W", 0.1524, 0.6444, 0.0448], ["Se", 0.8186, 0.3121, 0.9784], ["Se", 0.8181, 0.3111, 0.1127], ["W", 0.318, 0.978, 0.045], ["Se", 0.9813, 0.6414, 0.9792], ["Se", 0.9846, 0.6442, 0.1102], ["W", 0.1519, 0.1473, 0.0452], ["Se", 0.8166, 0.8112, 0.9776], ["Se", 0.818, 0.8118, 0.1123], ["W", 0.3178, 0.4783, 0.0457], ["Se", 0.9855, 0.1464, 0.9785], ["Se", 0.9844, 0.1454, 0.112], ["W", 0.4851, 0.8121, 0.0452], ["Se", 0.1524, 0.4786, 0.9777], ["Se", 0.1516, 0.4792, 0.1126], ["W", 0.4841, 0.313, 0.0462], ["Se", 0.1503, 0.9783, 0.9782], ["Se", 0.1485, 0.9768, 0.1101], ["W", 0.6512, 0.6452, 0.0454], ["Se", 0.3187, 0.3128, 0.9785], ["Se", 0.317, 0.3115, 0.1136], ["W", 0.8177, 0.9782, 0.045], ["Se", 0.4845, 0.6448, 0.9784], ["Se", 0.4849, 0.6458, 0.1125], ["W", 0.6523, 0.145, 0.0454], ["Se", 0.3184, 0.8119, 0.9778], ["Se", 0.3179, 0.8122, 0.1126], ["W", 0.8149, 0.4759, 0.0457], ["Se", 0.4852, 0.1465, 0.9795], ["Se", 0.4848, 0.1446, 0.1122], ["W", 0.9815, 0.8103, 0.0445], ["Se", 0.6501, 0.4778, 0.9785], ["Se", 0.6508, 0.479, 0.1132], ["W", 0.9857, 0.313, 0.0454], ["Se", 0.6516, 0.9787, 0.9776], ["Se", 0.6514, 0.9782, 0.1126], ["Pr", 0.8408, 0.5383, 0.6593], ["O", 0.0628, 0.0296, 0.7222], ["O", 0.8264, 0.7767, 0.5441], ["Zr", 0.7445, 0.5668, 0.5261], ["Zr", 0.3267, 0.4823, 0.7718], ["O", 0.2325, 0.0952, 0.3943], ["O", 0.4396, 0.1576, 0.3134], ["O", 0.9122, 0.944, 0.3973], ["O", 0.3265, 0.506, 0.6885], ["O", 0.5388, 0.6362, 0.7372], ["O", 0.184, 0.8786, 0.3098], ["Zr", 0.1638, 0.4538, 0.639], ["O", 0.023, 0.9922, 0.4927], ["O", 0.6487, 0.5264, 0.6023], ["O", 0.2334, 0.2769, 0.7559], ["Pr", 0.1788, 0.7853, 0.3973], ["O", 0.5803, 0.2486, 0.6042], ["O", 0.0952, 0.7394, 0.8758], ["O", 0.235, 0.1525, 0.5951], ["O", 0.5426, 0.7308, 0.338], ["Zr", 0.46, 0.7432, 0.4112], ["Zr", 0.5228, 0.5447, 0.6592], ["O", 0.0939, 0.2214, 0.3545], ["O", 0.7361, 0.0491, 0.6207], ["Zr", 0.4276, 0.5426, 0.5087], ["Zr", 0.7292, 0.8697, 0.5839], ["O", 0.8157, 0.3274, 0.3775], ["O", 0.9497, 0.8339, 0.7939], ["O", 0.4, 0.4001, 0.3272], ["O", 0.2426, 0.644, 0.6024], ["O", 0.5872, 0.0529, 0.5261], ["Pr", 0.0469, 0.1799, 0.5506], ["O", 0.7832, 0.658, 0.4502], ["Pr", 0.0792, 0.5724, 0.5222], ["O", 0.7793, 0.3757, 0.7264], ["Pr", 0.7647, 0.9184, 0.3267], ["O", 0.9818, 0.9631, 0.2859], ["Zr", 0.2362, 0.1857, 0.6821], ["Zr", 0.8388, 0.5078, 0.4088], ["O", 0.3733, 0.943, 0.5829], ["Pr", 0.0561, 0.8798, 0.5687], ["Zr", 0.0827, 0.1211, 0.4238], ["Pr", 0.2449, 0.7257, 0.8186], ["O", 0.6136, 0.0572, 0.3116], ["Zr", 0.8076, 0.8518, 0.4653], ["O", 0.3039, 0.0796, 0.2218], ["O", 0.1567, 0.4878, 0.792], ["O", 0.8881, 0.2146, 0.7659], ["O", 0.2639, 0.0035, 0.6831], ["O", 0.9488, 0.6818, 0.2319], ["Pr", 0.3902, 0.9659, 0.2703], ["O", 0.019, 0.3828, 0.3115], ["O", 0.9234, 0.618, 0.5667], ["Pr", 0.2249, 0.1535, 0.3012], ["O", 0.9562, 0.6757, 0.3635], ["O", 0.4095, 0.8845, 0.4352], ["O", 0.4252, 0.3297, 0.6616], ["Zr", 0.073, 0.8501, 0.7234], ["O", 0.6721, 0.8977, 0.4205], ["O", 0.2462, 0.3088, 0.4638], ["O", 0.8724, 0.4609, 0.8296], ["O", 0.419, 0.6881, 0.8021], ["O", 0.5534, 0.1557, 0.4219], ["O", 0.2881, 0.6698, 0.3682], ["O", 0.7216, 0.8977, 0.7522], ["Zr", 0.4362, 0.2931, 0.577], ["O", 0.3862, 0.1535, 0.5104], ["Zr", 0.7481, 0.7228, 0.7537], ["O", 0.1867, 0.8305, 0.5003], ["O", 0.1026, 0.2478, 0.6521], ["O", 0.5898, 0.7545, 0.6439], ["O", 0.3056, 0.6022, 0.4744], ["O", 0.0251, 0.4599, 0.6829], ["O", 0.3756, 0.457, 0.5833], ["Zr", 0.9619, 0.7818, 0.2961], ["O", 0.9238, 0.9755, 0.612], ["Zr", 0.6191, 0.2151, 0.3491], ["O", 0.8776, 0.7601, 0.6924], ["O", 0.4891, 0.5668, 0.422], ["O", 0.0908, 0.7628, 0.6502], ["Zr", 0.4021, 0.0174, 0.7429], ["O", 0.5898, 0.7222, 0.5195], ["Pr", 0.1613, 0.438, 0.4], ["O", 0.5145, 0.9509, 0.7851], ["Zr", 0.5123, 0.8035, 0.7337], ["O", 0.7311, 0.6121, 0.8203], ["O", 0.0638, 0.3868, 0.5671], ["O", 0.5297, 0.4268, 0.5088], ["Pr", 0.7477, 0.1324, 0.4581], ["O", 0.9801, 0.2227, 0.4577], ["O", 0.493, 0.9654, 0.6762], ["Pr", 0.4291, 0.2858, 0.4294], ["O", 0.3258, 0.1371, 0.8665], ["O", 0.9286, 0.0645, 0.8532], ["Zr", 0.9538, 0.4149, 0.7634], ["O", 0.0221, 0.6546, 0.7618], ["Zr", 0.3911, 0.9836, 0.4999], ["O", 0.6656, 0.5333, 0.7114], ["O", 0.7557, 0.7108, 0.3132], ["O", 0.2275, 0.9163, 0.7836], ["O", 0.7965, 0.9934, 0.5176], ["O", 0.7972, 0.4416, 0.4859], ["Pr", 0.1046, 0.0795, 0.8192], ["O", 0.6489, 0.205, 0.8522], ["Pr", 0.6327, 0.3791, 0.7912], ["O", 0.4384, 0.1904, 0.7668], ["Zr", 0.566, 0.5618, 0.3472], ["O", 0.3089, 0.7597, 0.7198], ["Pr", 0.742, 0.0625, 0.8302], ["O", 0.0412, 0.5525, 0.4304], ["Zr", 0.5768, 0.0766, 0.6064], ["Pr", 0.8921, 0.0838, 0.6922], ["Zr", 0.9328, 0.6608, 0.8336], ["O", 0.6455, 0.4285, 0.371], ["Zr", 0.2831, 0.8068, 0.644], ["O", 0.4388, 0.438, 0.8254], ["H", 0.241, 0.0357, 0.1925], ["H", 0.9457, 0.6363, 0.1991], ["H", 0.9345, 0.3609, 0.3308], ["H", 0.0263, 0.301, 0.3164], ["H", 0.3817, 0.1577, 0.8336], ["H", 0.3752, 0.1253, 0.8956], ["H", 0.7064, 0.2692, 0.8792], ["H", 0.5006, 0.5177, 0.8454]]}, "structure_after_r2scan": {"lattice_angstrom": [[11.424, 0.0, 0.0], [-5.712, 9.894, 0.0], [0.0, 0.0, 24.806]], "sites_fractional": [["W", 0.1274, 0.6021, 0.0413], ["Se", 0.7957, 0.2687, 0.975], ["Se", 0.7931, 0.268, 0.1097], ["W", 0.2939, 0.9355, 0.0414], ["Se", 0.9577, 0.5993, 0.9747], ["Se", 0.9601, 0.6011, 0.1083], ["W", 0.1277, 0.103, 0.0431], ["Se", 0.7944, 0.7695, 0.9738], ["Se", 0.7947, 0.7687, 0.1093], ["W", 0.2941, 0.4362, 0.0424], ["Se", 0.9625, 0.1038, 0.9758], ["Se", 0.9606, 0.102, 0.1104], ["W", 0.461, 0.7693, 0.0415], ["Se", 0.1272, 0.4347, 0.9745], ["Se", 0.1281, 0.4373, 0.1097], ["W", 0.4604, 0.2693, 0.0421], ["Se", 0.1268, 0.937, 0.9745], ["Se", 0.1262, 0.9335, 0.1088], ["W", 0.6281, 0.6027, 0.0417], ["Se", 0.2931, 0.2697, 0.9754], ["Se", 0.2948, 0.27, 0.1101], ["W", 0.7953, 0.9359, 0.042], ["Se", 0.4604, 0.6018, 0.9744], ["Se", 0.4619, 0.6035, 0.1091], ["W", 0.6279, 0.1022, 0.0416], ["Se", 0.2944, 0.7689, 0.9739], ["Se", 0.2941, 0.7693, 0.1089], ["W", 0.7923, 0.4338, 0.0421], ["Se", 0.4611, 0.1029, 0.9746], ["Se", 0.4611, 0.1018, 0.1089], ["W", 0.9599, 0.7682, 0.0414], ["Se", 0.6268, 0.435, 0.9742], ["Se", 0.627, 0.436, 0.1094], ["W", 0.9615, 0.2693, 0.0429], ["Se", 0.629, 0.9361, 0.974], ["Se", 0.6276, 0.9356, 0.109], ["Pr", 0.8564, 0.5644, 0.6616], ["O", 0.068, 0.0452, 0.7226], ["O", 0.8349, 0.7896, 0.5455], ["Zr", 0.7524, 0.5797, 0.5288], ["Zr", 0.3352, 0.4974, 0.7727], ["O", 0.2432, 0.1074, 0.3982], ["O", 0.449, 0.1632, 0.3132], ["O", 0.92, 0.9562, 0.3986], ["O", 0.3338, 0.5202, 0.6898], ["O", 0.5471, 0.6521, 0.7376], ["O", 0.1862, 0.8898, 0.3179], ["Zr", 0.1726, 0.4708, 0.6389], ["O", 0.0298, 0.0048, 0.4938], ["O", 0.6624, 0.5455, 0.6053], ["O", 0.2394, 0.2907, 0.7585], ["Pr", 0.1793, 0.7853, 0.4016], ["O", 0.5844, 0.2619, 0.6031], ["O", 0.1035, 0.7483, 0.878], ["O", 0.2358, 0.1636, 0.5962], ["O", 0.5467, 0.7354, 0.3384], ["Zr", 0.4617, 0.7497, 0.4108], ["Zr", 0.5324, 0.5587, 0.6607], ["O", 0.1078, 0.2344, 0.3563], ["O", 0.7436, 0.0626, 0.6207], ["Zr", 0.4335, 0.5549, 0.5101], ["Zr", 0.7369, 0.8823, 0.5848], ["O", 0.8168, 0.3298, 0.3815], ["O", 0.9611, 0.8516, 0.7956], ["O", 0.4087, 0.4005, 0.3295], ["O", 0.2497, 0.6617, 0.6025], ["O", 0.5933, 0.0631, 0.5257], ["Pr", 0.0486, 0.1904, 0.5519], ["O", 0.7912, 0.6691, 0.4518], ["Pr", 0.0862, 0.5878, 0.5247], ["O", 0.7883, 0.3921, 0.7262], ["Pr", 0.7666, 0.9249, 0.329], ["O", 0.9882, 0.973, 0.2895], ["Zr", 0.2423, 0.202, 0.6829], ["Zr", 0.8423, 0.5134, 0.4119], ["O", 0.3803, 0.9598, 0.582], ["Pr", 0.066, 0.895, 0.5681], ["Zr", 0.0909, 0.1327, 0.4256], ["Pr", 0.2517, 0.7414, 0.8144], ["O", 0.622, 0.0561, 0.3212], ["Zr", 0.8159, 0.8619, 0.4667], ["O", 0.2952, 0.061, 0.2239], ["O", 0.1643, 0.5045, 0.7922], ["O", 0.8971, 0.23, 0.7643], ["O", 0.2715, 0.0205, 0.6838], ["O", 0.9776, 0.7206, 0.2268], ["Pr", 0.3882, 0.961, 0.2781], ["O", 0.0259, 0.3959, 0.3169], ["O", 0.9348, 0.6355, 0.5687], ["Pr", 0.2326, 0.1537, 0.3057], ["O", 0.957, 0.6768, 0.3639], ["O", 0.4152, 0.8935, 0.4344], ["O", 0.4312, 0.3435, 0.662], ["Zr", 0.0823, 0.8693, 0.7242], ["O", 0.6777, 0.9048, 0.4214], ["O", 0.2509, 0.3223, 0.4672], ["O", 0.8808, 0.4753, 0.8296], ["O", 0.428, 0.7034, 0.8024], ["O", 0.5499, 0.1617, 0.4261], ["O", 0.2921, 0.6781, 0.3675], ["O", 0.7297, 0.9151, 0.7524], ["Zr", 0.4384, 0.3033, 0.5775], ["O", 0.3888, 0.1665, 0.5114], ["Zr", 0.755, 0.7384, 0.7561], ["O", 0.1935, 0.8426, 0.4999], ["O", 0.1079, 0.2641, 0.6535], ["O", 0.5966, 0.7691, 0.6448], ["O", 0.312, 0.6146, 0.4744], ["O", 0.0343, 0.4808, 0.6821], ["O", 0.3832, 0.4718, 0.5847], ["Zr", 0.967, 0.7919, 0.2987], ["O", 0.9319, 0.9889, 0.6125], ["Zr", 0.6212, 0.2175, 0.3534], ["O", 0.8851, 0.7761, 0.695], ["O", 0.4913, 0.5716, 0.4226], ["O", 0.0984, 0.7814, 0.6512], ["Zr", 0.4117, 0.0372, 0.7432], ["O", 0.5988, 0.7337, 0.5199], ["Pr", 0.1636, 0.4433, 0.4047], ["O", 0.5168, 0.9633, 0.7856], ["Zr", 0.5185, 0.8173, 0.733], ["O", 0.7416, 0.6303, 0.8231], ["O", 0.0738, 0.4024, 0.5673], ["O", 0.5374, 0.4405, 0.5111], ["Pr", 0.7495, 0.1307, 0.4563], ["O", 0.986, 0.2333, 0.4576], ["O", 0.5, 0.9823, 0.6762], ["Pr", 0.4371, 0.3031, 0.4315], ["O", 0.3299, 0.1696, 0.8614], ["O", 0.9283, 0.0761, 0.8579], ["Zr", 0.9624, 0.4307, 0.7621], ["O", 0.0311, 0.6708, 0.7619], ["Zr", 0.4006, 0.0012, 0.4976], ["O", 0.6741, 0.5495, 0.7146], ["O", 0.7606, 0.7141, 0.3124], ["O", 0.2365, 0.9353, 0.7841], ["O", 0.8042, 0.0058, 0.5185], ["O", 0.8048, 0.4546, 0.4897], ["Pr", 0.105, 0.0929, 0.8181], ["O", 0.6667, 0.2278, 0.8498], ["Pr", 0.6445, 0.3994, 0.7916], ["O", 0.4483, 0.2106, 0.7664], ["Zr", 0.5707, 0.5671, 0.3481], ["O", 0.3165, 0.7749, 0.7191], ["Pr", 0.7469, 0.0782, 0.8263], ["O", 0.0445, 0.5574, 0.4329], ["Zr", 0.5845, 0.0918, 0.6056], ["Pr", 0.8983, 0.0963, 0.6913], ["Zr", 0.9441, 0.6765, 0.8342], ["O", 0.6486, 0.4332, 0.375], ["Zr", 0.2911, 0.8256, 0.6438], ["O", 0.4563, 0.4587, 0.8245], ["H", 0.2177, 0.0015, 0.2021], ["H", 0.9632, 0.6335, 0.2162], ["H", 0.939, 0.3668, 0.3358], ["H", 0.0361, 0.3153, 0.3174], ["H", 0.3809, 0.1908, 0.8265], ["H", 0.3635, 0.1217, 0.8826], ["H", 0.7471, 0.3055, 0.8643], ["H", 0.5209, 0.5415, 0.8422]]}, "definitions": "The barrier for holes is the channel's valence edge less the insulator's, and that for electrons is the insulator's conduction edge less the channel's. By our own rule, the glass's valence edge passes over one filled level for every 20 anions, which in oxides usually puts it 0.2 to 0.7 eV under the highest, and with nitrogen can put it further. Its conduction edge passes over up to as many empty levels that are spread over fewer than ten atoms.", "run_times": ["r²SCAN and HSE06 on the channel in our DFT code, 2 runs (3 to 12 atoms): 24 to 45 s each on 16 vCPUs (AMD EPYC, Intel Xeon).", "melt, quench and vibrations of the glass with PET-MAD, 6 runs (98 atoms): 1,494 to 2,670 s each on 4 vCPUs (AMD EPYC).", "r²SCAN relaxation of the glass in our DFT code, 6 runs (98 atoms): 124 to 771 s each on 16 vCPUs (AMD EPYC, Intel Xeon).", "levels of the glass in our DFT code, once with HSE06 and twice with dielectric-dependent PBE0, 6 runs (98 atoms): 216 to 422 s each on 16 vCPUs (AMD EPYC, Intel Xeon).", "melt and quench of the film with PET-MAD, 16 runs (124 atoms): 1,286 to 2,872 s each on 4 vCPUs (AMD EPYC, Intel Xeon).", "relaxation of the sheet on the film with PET-MAD and D3, 16 runs (160 atoms): 384 to 839 s each on 4 vCPUs (AMD EPYC).", "r²SCAN+rVV10 relaxation of the stack in our DFT code, 16 runs (160 atoms): 88 to 340 s each on 16 vCPUs (AMD EPYC, Intel Xeon)."]}